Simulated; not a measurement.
{"step": "H in the O vacancy + H on a nearby anion → the vacancy + H₂, in a cell of charge +2", "site": "a vacancy of O", "place": "0.7 Å into the amorphous Al₂O₃ from interface 1, amorphous InGa₃Zn₂O₈ under amorphous Al₂O₃", "stack": "amorphous Al₂O₃ on amorphous InGa₃Zn₂O₈", "series": ["the reactions of one O vacancy (at O134, a vacancy of O) in a stack of amorphous Al₂O₃ on amorphous InGa₃Zn₂O₈, by the reagent", "the step H in the O vacancy + H on a nearby anion → the vacancy + H₂, in a cell of charge +2, at the O vacancy of amorphous Al₂O₃ in a stack of amorphous Al₂O₃ on amorphous InGa₃Zn₂O₈, by its depth at interface 1, amorphous InGa₃Zn₂O₈ under amorphous Al₂O₃", "H in the O vacancy + H on a nearby anion → the vacancy + H₂, in a cell of charge +2, at the vacancy that O134 leaves in a stack of amorphous Al₂O₃ on amorphous InGa₃Zn₂O₈, and in stacks made from the same glass, by the channel's share of In among In and Ga"], "model": "The clean cell has 270 atoms and is 11.0 × 11.0 Å in the plane. It repeats 14 Å of amorphous InGa₃Zn₂O₈ and 11 Å of amorphous Al₂O₃, with no vacuum. The periodic stack has 14 Å of amorphous InGa₃Zn₂O₈ and 11 Å of amorphous Al₂O₃, with two abrupt interfaces and no hydrogen. Both glasses were melted and quenched together, with walls to keep their cations from mixing, on the learned potential NEP89, and then annealed on the learned potential PET-MAD, while a restraint kept the layers from polarising along the normal. This one was chosen from 8 that r²SCAN relaxed, by their energies, gaps, built-in fields and odd coordinations. It was quenched as InGaZnO₄, and Ga then replaced half of the In, evenly in depth and on the sites with fewer neighbours. r²SCAN aged it by keeping whichever of 1022 local disturbances lowered it, and relaxed its atoms and its period at a fixed area. The glass rearranged on that replacement, with atoms moving by up to 2.2 Å, so a site may have other neighbours than in the InGaZnO₄ stack. It is one model of many possible local structures.", "method": "Plane-wave PAW DFT in our DFT code, with waves that fade out about a cutoff of 510 eV and end at 561, the one k-point (¼, ¼, ¼) and 0.01 eV of Gaussian smearing. A model of springs sketched routes for this step, with its possible partners and the sides from which they meet. A learned potential followed those, and proposed 4 routes. The meta-GGA r²SCAN took a single point at each one's top, and relaxed the ends of the lowest 3, with all atoms free in a fixed lattice. It ran a climbing-image nudged elastic band of five inner images on 1 of them. The screened hybrid HSE06 then relaxed that route's ends and band again. The values in the double range-separated hybrid HISS are single points on HSE06's structures. A charge's periodic images are removed by this study's own solution of Komsa and Pasquarello's model for layered dielectrics. A band edge is the bulk's in the same functional, lined up by the potential in its layer. Every functional's start, top and end were solved with a search for lower electronic states. This is one step at one site of one model, and another mechanism can be lower. The energies have no vibrations, tunnelling or temperature.", "known_errors": "Against 10 measured activation energies of H₂'s reaction with dangling bonds and of the H's loss, with zero-point terms, HSE06 was 0.35 eV off on average (16% of their size). That missed our marks, but beat predicting no change between like cases. The others' mean misses were: HISS 0.36 eV (17%), r²SCAN 0.39 eV (18%). At the Si and Ge of a channel, its barriers counted from H₂ in the gas were on average 0.33 eV too low (21%), and its energies to free an H atom 0.48 eV too high (18%). Some of the measured barriers count from H₂ dissolved in the oxide, which could move that first error by 0.1 eV (6%) either way. Those are all in Si, SiGe, SiC or SiO₂, and no other material's, passivant's or step's energy was checked. In 162 cases drawn at random, a wider search from another seed found a top over 0.1 eV lower in r²SCAN for 11, by up to 1.05 eV (65% of its barrier). In 124 cases, VASP's r²SCAN barrier on the same structures differed by 0.01 eV on average (0.9%).", "notes": ["The two paths differ in whether Al172–O229 and Al150–O236 change, so some of the functionals' spread may come from that."], "conventions": "The reaction energy is the end's less the start's. Each is this route's own local minimum, with the reactants or the products side by side, and their lowest form can lie well under it. Atoms keep their numbers in the clean stack, but for added ones and the site's own H, which follow those, and z runs across the layers. Each near atom is given in one periodic image, so a bond may cross the cell's edge. An IAO charge is an atom's charge in our DFT code's intrinsic atomic orbitals. This thin cell's gap is wider than the bulk's, so it can hold a carrier on atoms that it would leave in a thick layer.", "bonds_in_HSE06": {"broken": ["O82–Al171", "O106–H272", "Al146–O213", "Al149–H271", "Al171–H271", "Al172–O229", "Al176–O228"], "formed": ["Ga25–O106", "H271–H272"]}, "barrier_eV": {"HSE06": 0.86, "HISS": 0.94, "r²SCAN": 0.77}, "reverse_barrier_eV": {"HSE06": 0.54, "HISS": 0.75, "r²SCAN": 0.49}, "reaction_energy_eV": {"HSE06": 0.31, "HISS": 0.18, "r²SCAN": 0.28}, "agreement_of_the_functionals": {"spread_of_the_barrier": "0.17 eV, or 20% of HSE06's barrier", "all_give_the_reaction_energy_one_sign": true}, "paths": {"HSE06": {"distance_along_it_angstrom": [0.0, 0.74, 1.39, 2.1, 2.98, 3.46, 3.93], "uncorrected_energy_eV": [0.0, 0.15, 0.86, 0.59, 0.46, 0.4, 0.34], "lengths_angstrom": {"Ga25–O106": [2.32, 2.17, 2.03, 1.93, 1.91, 1.9, 1.9], "O82–Al171": [2.11, 2.16, 2.23, 2.44, 2.72, 2.78, 2.8], "O106–H272": [0.97, 0.98, 1.37, 1.98, 2.44, 2.71, 3.07], "Al146–O213": [2.11, 2.22, 2.27, 2.34, 2.54, 2.61, 2.65], "Al149–H271": [1.69, 1.71, 1.98, 2.22, 2.09, 2.03, 2.02], "Al171–H271": [1.91, 2.02, 2.22, 2.38, 2.62, 2.55, 2.51], "Al172–O229": [2.03, 2.04, 2.05, 2.12, 2.26, 2.3, 2.33], "Al176–O228": [2.13, 2.15, 2.17, 2.23, 2.49, 2.56, 2.58], "Al179–H271": [3.36, 3.29, 3.08, 2.89, 2.96, 3.14, 3.14], "H271–H272": [2.05, 1.63, 0.92, 0.76, 0.75, 0.75, 0.76]}}, "r²SCAN": {"distance_along_it_angstrom": [0.0, 0.64, 1.38, 2.01, 2.68, 3.27, 3.88], "uncorrected_energy_eV": [0.0, 0.1, 0.77, 0.58, 0.46, 0.39, 0.31], "lengths_angstrom": {"Ga25–O106": [2.32, 2.2, 2.04, 1.95, 1.93, 1.91, 1.91], "O82–Al171": [2.11, 2.13, 2.2, 2.37, 2.62, 2.76, 2.79], "O106–H272": [0.97, 0.98, 1.39, 1.93, 2.27, 2.58, 3.04], "Al146–O213": [2.1, 2.17, 2.22, 2.27, 2.39, 2.52, 2.59], "Al149–H271": [1.69, 1.7, 1.96, 2.18, 2.12, 2.03, 2.02], "Al150–O236": [2.62, 2.55, 2.53, 2.51, 2.38, 2.28, 2.24], "Al171–H271": [1.91, 2.01, 2.24, 2.35, 2.53, 2.58, 2.51], "Al176–O228": [2.16, 2.17, 2.18, 2.23, 2.41, 2.57, 2.6], "Al179–H271": [3.39, 3.33, 3.11, 2.95, 2.95, 3.11, 3.15], "H271–H272": [2.07, 1.72, 0.92, 0.76, 0.75, 0.75, 0.76]}}}, "hydrogen's_vibrations_in_r²SCAN": {"moving_atoms_with_all_others_held": ["H271", "H272"], "harmonic_modes_per_cm": {"start": [610, 846, 996, 1127, 1553, 3514], "top": ["344i", 713, 837, 1269, 1307, 2000], "end": [408, 486, 586, 700, 936, 4091]}, "zero_point_energy_to_add_eV": {"barrier": {"H": -0.156, "D": -0.111}, "reverse_barrier": {"H": -0.067, "D": -0.047}, "reaction_energy": {"H": -0.089, "D": -0.063}}}, "rates": {"about": "Estimates as (kT/h) exp(−barrier/kT), with any zero-point term above, and with no entropy or tunnelling. They are for atoms that already lie as at that end, so the supply of a reactant isn't in them. A barrier under 0.15 eV has none, nor has a path with no top between its ends, or an end that is held or that lies over a dip. The isotope ratio is from the harmonic partition functions of the modes above. An error of 0.1 eV is a factor of 18 at 125 °C, and of 6 at 400 °C.", "forward at 125 °C": {"log10_per_second": {"HSE06": 4.0, "HISS": 3.0, "r²SCAN": 5.1}, "spread_in_decades": 2.1, "rate_over_that_with_D_for_every_moving_H": 4.1}, "forward at 400 °C": {"log10_per_second": {"HSE06": 7.9, "HISS": 7.3, "r²SCAN": 8.6}, "spread_in_decades": 1.3, "rate_over_that_with_D_for_every_moving_H": 2.4}, "reverse at 125 °C": {"log10_per_second": {"HSE06": 6.9, "HISS": 4.3, "r²SCAN": 7.6}, "spread_in_decades": 3.3, "rate_over_that_with_D_for_every_moving_H": 2.6}, "reverse at 400 °C": {"log10_per_second": {"HSE06": 9.6, "HISS": 8.0, "r²SCAN": 10.0}, "spread_in_decades": 2.0, "rate_over_that_with_D_for_every_moving_H": 2.1}}, "electrons_in_HSE06": {"gap of amorphous InGa₃Zn₂O₈, eV": 2.86, "start": {"iao_charges": {"H271": -0.26, "H272": 0.39, "Al149": 1.17, "Al171": 1.21, "Al179": 1.23, "O106": -0.69}}, "top": {"iao_charges": {"H271": -0.18, "H272": 0.24, "Al149": 1.24, "Al171": 1.27, "Al179": 1.24, "O106": -0.75}}, "end": {"iao_charges": {"H271": -0.01, "H272": 0.12, "Al149": 1.26, "Al171": 1.32, "Al179": 1.25, "O106": -0.8}}}, "ends_in_HSE06": {"start": [{"atom": "H271", "bonds_angstrom": {"Al149": 1.69, "Al171": 1.907}, "bond_angles_degrees": [106.6]}, {"atom": "H272", "bonds_angstrom": {"O106": 0.969}}, {"atom": "Al149", "bonds_angstrom": {"H271": 1.69, "O105": 1.747, "O204": 1.783, "O130": 1.836, "O82": 2.022}}, {"atom": "Al171", "bonds_angstrom": {"O210": 1.837, "O228": 1.843, "O229": 1.859, "H271": 1.907, "O205": 1.926, "O82": 2.113}}, {"atom": "Al179", "bonds_angstrom": {"O112": 1.725, "O216": 1.753, "O62": 1.774, "O138": 1.799}, "bond_angles_degrees": [98.0, 106.2, 110.0, 112.3, 113.4, 116.2]}, {"atom": "O106", "bonds_angstrom": {"H272": 0.969, "Ga11": 1.903, "In31": 2.319}, "bond_angles_degrees": [102.9, 109.5, 113.5]}], "end": [{"atom": "H271", "bonds_angstrom": {"H272": 0.76}}, {"atom": "H272", "bonds_angstrom": {"H271": 0.76}}, {"atom": "Al149", "bonds_angstrom": {"O105": 1.748, "O204": 1.766, "O130": 1.783, "O82": 1.862}, "bond_angles_degrees": [84.1, 89.4, 96.4, 97.1, 124.7, 172.1]}, {"atom": "Al171", "bonds_angstrom": {"O229": 1.751, "O228": 1.76, "O210": 1.775, "O205": 1.8}, "bond_angles_degrees": [89.0, 94.3, 95.6, 110.8, 119.6, 136.7]}, {"atom": "Al179", "bonds_angstrom": {"O112": 1.724, "O216": 1.741, "O62": 1.77, "O138": 1.813}, "bond_angles_degrees": [95.3, 105.8, 110.7, 113.9, 114.1, 115.6]}, {"atom": "O106", "bonds_angstrom": {"Ga11": 1.821, "Ga25": 1.898, "In31": 2.169}, "bond_angles_degrees": [102.9, 117.2, 135.5]}]}, "near_atoms_in_HSE06_angstrom": {"start": {"H272": [-0.8, -0.45, 0.17], "H271": [0.87, 0.71, 0.43], "O106": [-0.88, -1.15, -0.5], "Ga25": [0.77, -2.42, 0.51], "In31": [0.27, -0.51, -2.41], "Al171": [1.12, 0.33, 2.28], "O229": [1.81, -1.28, 1.67], "Al149": [2.41, 0.85, -0.25], "O112": [-0.79, 1.34, -2.1], "Al179": [-2.0, 1.79, -0.96], "O62": [-1.42, 2.41, 0.59], "O130": [2.08, 0.39, -2.0], "O205": [-0.61, -0.39, 2.72], "Ga11": [-2.76, -1.28, -0.76], "O117": [1.45, -2.08, -1.23], "O210": [0.24, 1.91, 2.6], "O216": [-3.16, 0.5, -0.69], "O122": [-0.7, -2.86, 1.73], "O82": [3.0, 1.08, 1.67], "Al154": [-1.38, 1.15, 3.16], "Al182": [-0.11, 3.3, 1.56], "O204": [3.69, -0.39, -0.15], "O101": [-3.26, -1.81, 0.97], "O105": [2.82, 2.45, -0.82], "Al172": [3.75, -0.69, 1.68], "Zn59": [-0.61, 3.23, -2.61], "Al192": [-3.02, 2.59, 1.6], "O228": [1.58, 0.25, 4.07], "O113": [1.49, 4.04, 1.19], "O138": [-2.74, 3.3, -1.58], "Al188": [2.22, -1.41, 4.41], "Al146": [1.18, -5.26, 1.85], "Al176": [3.51, 1.12, 4.28], "O213": [1.46, -5.11, 3.93]}, "top, those over 0.1 Å from the start": {"H272": [0.0, 0.0, 0.0], "H271": [0.6, 0.66, 0.24], "O106": [-0.69, -1.08, -0.49], "Ga25": [0.63, -2.34, 0.39], "Al171": [1.03, 0.25, 2.38], "O229": [1.73, -1.21, 1.56], "Al149": [2.5, 0.84, -0.31], "O205": [-0.66, -0.42, 2.81], "Ga11": [-2.56, -1.23, -0.7], "O117": [1.52, -2.13, -1.33], "O82": [2.93, 1.08, 1.55], "Al146": [1.13, -5.22, 1.76]}, "end, those over 0.1 Å from the start": {"H272": [0.7, 1.4, -0.41], "H271": [0.84, 1.42, 0.33], "O106": [-0.8, -1.28, -0.67], "Ga25": [0.52, -2.28, 0.26], "Al171": [0.78, 0.1, 2.47], "O229": [1.56, -0.98, 1.32], "Al149": [2.68, 0.89, -0.32], "O130": [2.03, 0.48, -1.93], "O205": [-0.87, -0.5, 2.88], "Ga11": [-2.61, -1.29, -0.76], "O117": [1.55, -2.14, -1.41], "O210": [0.15, 1.76, 2.46], "O82": [3.15, 1.19, 1.45], "Al154": [-1.48, 1.15, 3.21], "O204": [3.84, -0.44, -0.22], "O105": [3.05, 2.49, -0.9], "Al172": [3.83, -0.57, 1.65], "O228": [1.33, 0.13, 4.14], "O113": [1.43, 4.03, 1.08], "Al188": [2.17, -1.39, 4.5], "Al146": [1.1, -5.22, 1.58], "Al176": [3.68, 1.17, 4.33], "O213": [1.55, -5.15, 4.18]}}, "run_times": ["r²SCAN relaxation in our DFT code (270 atoms): 85 s on 16 vCPUs (AMD EPYC).", "r²SCAN single point with a search for lower states in our DFT code, 4 runs (270 to 271 atoms): 137 to 213 s each on 16 vCPUs (AMD EPYC).", "sketches of the reaction's routes from a model of springs: 5 s on 2 vCPUs (AMD EPYC).", "searches for saddles and their ends with a learned potential, and not DFT (271 atoms): 84 s on one shared H100.", "r²SCAN single point in our DFT code, 4 runs (271 atoms): 57 to 71 s each on 16 vCPUs (AMD EPYC).", "r²SCAN relaxation of a reaction's end in our DFT code, 6 runs (271 atoms): 166 to 207 s each on 16 vCPUs (AMD EPYC).", "r²SCAN elastic band in our DFT code (271 atoms): 1,109 s on 16 vCPUs (AMD EPYC).", "HSE06 relaxation in our DFT code (270 atoms): 25 s on one H200.", "HSE06 single point with a search for lower states in our DFT code (270 atoms): 588 s on 32 vCPUs (AMD EPYC).", "HSE06 relaxation of a reaction's end in our DFT code (271 atoms): 16 s on one H200.", "HSE06 relaxation of a reaction's end in our DFT code (271 atoms): 20 s on one H100.", "HSE06 elastic band in our DFT code (271 atoms): 103 s on one H200.", "HSE06 single point with a search for lower states in our DFT code, 2 runs (271 atoms): 42 to 49 s each on one H200.", "HSE06 single point with a search for lower states in our DFT code (271 atoms): 38 s on one H100.", "HISS single point with a search for lower states in our DFT code, 3 runs (271 atoms): 58 to 62 s each on one H200.", "HISS single point with a search for lower states in our DFT code (270 atoms): 559 s on 32 vCPUs (AMD EPYC).", "r²SCAN displacements of hydrogen in our DFT code, 3 runs (271 atoms): 432 to 488 s each on 16 vCPUs (AMD EPYC)."]}